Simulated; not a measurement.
{"formula": "NpO(SO4)", "space_group": "C2/c", "property": "altermagnetism and spin splitting", "method": {"name": "r²SCAN+U (U = 1 eV on Np)", "program": "dft", "known_error": "Its classing of a given order agreed with a second analysis for all 137 antiferromagnets in our tests, and r²SCAN overstated the largest splitting by 40% in the one metal that we set against photoemission (Yang et al., arXiv:2405.12575)."}, "notes": ["These values belong to the calculated collinear order, which may well not be the real one, and another order would have others.", "The remaining notes are on the crystal's structure and ground state.", "The moments on neptunium are the spins alone, without the orbital moment, which opposes the spin and is usually as large or larger. The real moments on neptunium, and their order, may be quite different, or they may vanish.", "With spin–orbit coupling a gap in r²SCAN+U is usually too narrow, so it needn't be nearer the real one than the gap without.", "r²SCAN+U can choose the wrong magnetic order, or give one to a crystal that really has none."], "caution": "Some of these results are doubtful; see the notes after them.", "values": {"is_altermagnet": true, "largest_spin_moment_within_a_sphere_μB": 2.5, "wave_type": "d", "mean_splitting_in_the_top_1_eV_of_filled_states_eV": 0.034, "mean_splitting_in_the_bottom_1_eV_of_empty_states_eV": 0.022, "largest_splitting_in_those_filled_states_eV": 0.109, "is_clearly_below_other_sorts_of_order": false, "best_other_order_less_best_altermagnet_meV_per_magnetic_atom": 0.1}, "structure": {"cell": {"a": 8.181, "b": 7.889, "c": 8.018, "beta": 119.94}, "sites": [["Np", "4a", 0, 0, 0], ["S", "4e", 0, 0.3881, 0.25], ["O", "4e", 0, 0.9301, 0.25], ["O", "8f", -0.0043, 0.2808, 0.0962], ["O", "8f", 0.1687, 0.4966, 0.3327]], "relaxed_in": "r²SCAN+U (U = 1 eV on Np)", "starting_structure": "a guess, made by putting other elements into another crystal's structure, and relaxing or resizing it with learned potentials"}, "ground_state": {"method": "r²SCAN+U", "program": "dft", "energy_above_hull_meV_per_atom": 0, "magnetic_order": "antiferromagnetic"}, "notes_on_the_results": {"notes": ["In the calculated order, spins are opposed in all of the Np–Np pairs at 4.01 Å and in all at 5.66 Å. The real crystal's pattern can be another.", "It is an altermagnet, of d-wave type. No translation or inversion takes one spin's atoms to the other's, but a twofold rotation does. So the two spins' bands are split, with a sign that changes across two surfaces through Γ. Of the orders that were searched, the best that isn't an altermagnet lies within 0.5 meV per Np of it, which is too close to rank. That compares the best order of each sort on the structure and k-points of the search's rougher runs, and so leaves out what each gains by relaxing. The two oppose about the same shares of the near pairs of spins, so a list of orders by those shares may show them as one. An order that alternates from cell to cell is no altermagnet. For each of the 5 distinct ways to double the cell, the one that is most like this order was also run, with no atom moved from this order's own relaxed structure. The lowest of those, which alternates across the (010) planes, lies within 0.5 meV per Np of it, which is too close to rank. The energy that is given for the best other order counts the lowest of the doubled cells too.", "The splittings leave out spin–orbit coupling, and are between each band and the same band of the other spin at its k-point. A mean splitting is over a mesh of 1,009 k-points that is skewed to keep off the planes where symmetry allows no splitting. The largest splitting found in the top 1 eV of the filled states is 0.11 eV, between −0.20 and −0.09 eV from the valence top, at a point near k = (0.37, 0.59, 0.04). Bands are paired in order of energy, which understates a splitting where they cross. Here k is in the reciprocal axes of the conventional cell.", "The remaining notes are on the crystal's structure and ground state.", "Learned potentials relaxed some other structures of this formula and put them higher, and DFT didn't calculate them, so one may still be lower."]}, "run_times": {"this_property": ["r²SCAN+U single point with band energies (14 atoms, 180 k-points, bands at 504 k-points, spin-polarised): 3.1 min on 16 vCPUs (Intel Xeon).", "r²SCAN+U single point, 6 runs (spin-polarised): from 56 s to 2.7 min (both of those: 28 atoms, 48 k-points) on 16 vCPUs (Intel Xeon), summing to 10 min.", "Together these used 3.5 vCPU-hours."]}}